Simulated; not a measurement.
{"formula": "AgAuIn2S4", "space_group": "I-42m", "property": "band gap", "method": {"name": "HSE06, without phonons or spin–orbit coupling, but for the values that name the coupling", "program": "dft", "known_error": "In our tests on 80 compounds of Cu or Ag, HSE06 missed the measured gap by 0.35 eV on average, and was usually too narrow."}, "notes": ["The change that spin–orbit coupling makes to the gap is from HSE06 made self-consistent with it.", "The remaining notes are on the crystal's structure and ground state.", "The ground state's two gaps alone don't show whether spin–orbit coupling has inverted the bands."], "structure": {"cell": {"a": 5.677, "c": 11.906}, "sites": [["Ag", "2a", 0, 0, 0], ["Au", "2b", 0, 0, 0.5], ["In", "4d", 0, 0.5, 0.25], ["S", "8i", 0.2477, 0.2477, 0.3729]], "relaxed_in": "r²SCAN+rVV10", "starting_structure": "a calculated one from the Alexandria database"}, "values": {"band_gap_eV": 0.78, "gap_type": "direct", "valence_top_at": "Γ", "conduction_bottom_at": "Γ", "least_direct_gap_eV": 0.78, "band_gap_with_spin_orbit_eV": 0.69, "least_direct_gap_with_spin_orbit_eV": 0.69}, "ground_state": {"method": "r²SCAN+rVV10", "program": "dft", "energy_above_hull_meV_per_atom": 94, "band_gap_eV": 0.13, "band_gap_with_spin_orbit_eV": 0.06, "magnetic_order": "none"}, "run_times": {"this_property": ["HSE06 single point with band energies, 2 runs (8 atoms, 75 k-points): 22 s (bands at 2 k-points) and 29 s (bands at 3 k-points) on 16 vCPUs (AMD EPYC).", "HSE06 single point (8 atoms, 75 k-points): 42 s on 16 vCPUs (AMD EPYC).", "HSE06+SOC single point (8 atoms, 75 k-points): 1.7 min on 16 vCPUs (AMD EPYC).", "HSE06+SOC single point with band energies (8 atoms, 75 k-points, bands at 3 k-points): 4.1 min on 16 vCPUs (AMD EPYC).", "Together these used 2.0 vCPU-hours."]}}